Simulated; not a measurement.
{"formula": "PtSeS", "space_group": "P3m1", "property": "Seebeck coefficient against doping and temperature", "of": {"carriers": "holes"}, "method": {"name": "Boltzmann equation at a constant relaxation time, on r²SCAN's bands with spin–orbit coupling and without rVV10", "program": "The DFT code and BoltzTraP2 26.3.1", "known_error": "In our tests on 18 doped crystals with gaps under 1 eV in r²SCAN, it missed 76 measured coefficients by 24 μV/K in the median, and nine in ten by under 100."}, "notes": ["BoltzTraP2 interpolated the bands from 561 k-points that symmetry leaves distinct, and misses further points near the edges by about 1 meV.", "Each mass is that of one parabolic band with as many holes and the same conductivity or Seebeck coefficient. Those are of the holes alone, and count the undoped crystal's own among them.", "The values without an axis are for grains of all orientations side by side.", "While one sign of carrier conducts, the coefficient depends on how the relaxation time changes with energy, and not on its length. The second set of values has scattering in proportion to the density of states, which in doped crystals missed measurements by more, nearly always falling short, and sometimes had the wrong sign.", "Doping only moves the Fermi level in the static crystal's bands, which is crude at 10²¹ per cm³. Phonon drag and polarons are left out, and whether the crystal can be so doped or so heated isn't calculated."], "caution": "Some of these results are doubtful; see the notes after them.", "structure": {"cell": {"a": 3.641, "c": 5.179}, "sites": [["Pt", "1a", 0, 0, 0], ["Se", "1b", "1/3", "2/3", 0.256], ["S", "1c", "2/3", "1/3", 0.7678]], "relaxed_in": "r²SCAN+rVV10", "starting_structure": "a calculated one from the Materials Project"}, "values": {"net_doping_per_cm3": [1e+18, 1e+19, 1e+20, 1e+21], "seebeck_coefficient_microvolt_per_K": {"300 K": [451, 316, 150, 43], "600 K": [-120, 97, 233, 86], "900 K": [-108, -71, 172, 124]}, "seebeck_coefficient_with_scattering_by_density_of_states_microvolt_per_K": {"300 K": [384, 254, 92, 25], "600 K": [-22, 126, 168, 48], "900 K": [16, 40, 157, 73]}, "seebeck_coefficient_by_axis_microvolt_per_K": {"a": {"300 K": [451, 348, 174, 48], "600 K": [-158, 71, 255, 96], "900 K": [-118, -80, 182, 137]}, "c": {"300 K": [451, 293, 128, 33], "600 K": [-63, 132, 205, 66], "900 K": [-91, -56, 154, 96]}}, "conductivity_over_relaxation_time_1e18_per_ohm_m_s": {"300 K": [0.04, 0.37, 3.9, 42], "600 K": [0.76, 0.8, 4.0, 41], "900 K": [3.8, 3.8, 5.2, 40]}, "conductivity_over_relaxation_time_by_axis_1e18_per_ohm_m_s": {"a": {"300 K": [0.025, 0.23, 2.8, 42], "600 K": [0.68, 0.68, 3.4, 41], "900 K": [3.6, 3.6, 4.9, 41]}, "c": {"300 K": [0.07, 0.66, 5.9, 42], "600 K": [0.91, 1.0, 5.3, 40], "900 K": [4.2, 4.2, 6.0, 37]}}, "undoped_seebeck_coefficient_microvolt_per_K": {"300 K": -223, "600 K": -146, "900 K": -112}, "undoped_seebeck_coefficient_with_scattering_by_density_of_states_microvolt_per_K": {"300 K": -215, "600 K": -41, "900 K": 14}, "undoped_seebeck_coefficient_by_axis_microvolt_per_K": {"a": {"300 K": -343, "600 K": -184, "900 K": -122}, "c": {"300 K": -74, "600 K": -89, "900 K": -94}}, "undoped_conductivity_over_relaxation_time_1e18_per_ohm_m_s": {"300 K": 0.017, "600 K": 0.77, "900 K": 3.9}, "undoped_conductivity_over_relaxation_time_by_axis_1e18_per_ohm_m_s": {"a": {"300 K": 0.014, "600 K": 0.69, "900 K": 3.7}, "c": {"300 K": 0.023, "600 K": 0.92, "900 K": 4.2}}, "undoped_carriers_of_each_sign_per_cm3": {"300 K": 1.5e+17, "600 K": 7.3e+18, "900 K": 3.9e+19}, "fermi_level_below_the_valence_band_top_eV": {"300 K": [-0.09, -0.03, 0.06, 0.27], "600 K": [-0.13, -0.09, 0.02, 0.26], "900 K": [-0.11, -0.1, -0.02, 0.24]}, "conductivity_mass_in_electron_masses": {"300 K": [0.76, 0.76, 0.73, 0.67], "600 K": [0.71, 0.71, 0.7, 0.69], "900 K": [0.7, 0.7, 0.7, 0.71]}, "seebeck_mass_in_electron_masses": {"300 K": [1.1, 1.2, 1.3, 1.4], "600 K": [1.4, 1.4, 1.4, 1.5], "900 K": [1.5, 1.5, 1.5, 1.6]}, "highest_power_factor_over_relaxation_time_1e10_W_per_m_K2_s": {"300 K": 11, "600 K": 33, "900 K": 61}, "doping_at_that_power_factor_per_cm3": {"300 K": 4e+20, "600 K": 5e+20, "900 K": 1e+21}, "seebeck_coefficient_at_that_power_factor_microvolt_per_K": {"300 K": 88, "600 K": 126, "900 K": 124}, "with_a_coefficient_of_at_least_100_microvolt_per_K": {"highest_power_factor_over_relaxation_time_1e10_W_per_m_K2_s": {"300 K": 11}, "doping_at_that_power_factor_per_cm3": {"300 K": 3e+20}, "seebeck_coefficient_at_that_power_factor_microvolt_per_K": {"300 K": 101}}, "gap_of_these_bands_eV": 0.26}, "ground_state": {"method": "r²SCAN+rVV10", "program": "dft", "energy_above_hull_meV_per_atom": 11, "magnetic_order": "none"}, "notes_on_the_results": {"notes": ["The undoped crystal's own electrons and holes change the coefficient by 10 μV/K or more up to 10¹⁸ per cm³ at 300 K, up to 10¹⁹ at 600 K and up to 10²⁰ at 900 K, and the second set's often at heavier doping and lower temperature too. Those values, of which some even have their sign reversed, hang on the gap, and on giving electrons and holes the same relaxation time. r²SCAN usually makes a gap too narrow. HSE06 gives these bands a gap of 0.58 eV.", "The bands have a gap of 0.26 eV, against a gap of 0.26 eV without spin–orbit coupling.", "Within 0.3 eV of their top, the valence bands have maxima at Γ (one valley).", "The undoped values hang on the gap, and the coefficient above all on the assumption that electrons and holes have the same relaxation time. At 900 K the two sets disagree even in its sign, so the bands alone don't settle it.", "The highest power factor is sought among the dopings of 10¹⁷ to 10²¹ per cm³ that give the coefficient the carriers' own sign, and leave the Fermi level within 0.5 eV of the gap. At 900 K it is still rising at one of those limits. At 300 K its coefficient is under 100 μV/K in size, so the carriers' own conduction of heat would leave a poor thermoelectric.", "The remaining notes are on the crystal's structure and ground state.", "In r²SCAN+rVV10, a gap as narrow as this crystal's is often half the real one, or less."]}, "run_times": {"this_property": ["r²SCAN single point, 2 runs (3 atoms): 6 s (240 k-points) and 9 s (700 k-points) on 4 vCPUs (AMD EPYC).", "r²SCAN single point with band energies, 3 runs (3 atoms, 450 k-points): from 7 s (bands at 31 k-points) to 10 s (bands at 232 k-points) on 4 vCPUs (AMD EPYC), summing to 25 s.", "r²SCAN+SOC single point with band energies (3 atoms, 384 k-points, bands at 80 k-points): 21 s on 4 vCPUs (Intel Xeon).", "r²SCAN+SOC single point with band energies, 2 runs (3 atoms, 384 k-points): 10 s (bands at 258 k-points) and 13 s (bands at 263 k-points) on 16 vCPUs (AMD EPYC).", "BoltzTraP2, band interpolation and Boltzmann transport (3 atoms, 8 bands, 561 irreducible k-points): 12 s on 4 vCPUs (Intel Xeon).", "BoltzTraP2, band interpolation and search for valleys (3 atoms, 8 bands, 561 irreducible k-points): 8 s on 4 vCPUs (Intel Xeon).", "Together these used 12 vCPU-minutes."]}}